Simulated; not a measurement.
{"series": "Capture at the (+1/0) level of defects on a site of Se in zinc-blende ZnSe", "what_changes": "the atom that is put in", "about": "These values are gathered from the members' own records, and the series may have further members that aren't given here. A pair of members is compared in the methods that have both. The methods disagree on it if two put it in opposite orders, each by more than any stated margin, and it's otherwise too close to tell if one is within that margin. Signs are counted likewise. A percentage is null where the mean size is within the margin. Agreement between methods doesn't show that they're right.", "quantities": [{"quantity": "the level above the valence band, in eV", "methods_and_checks": ["DFT, in supercells of 120 to 224 sites, with the screened hybrid HSE06, r²SCAN with 1/ε∞ of exact exchange (DD-r²SCAN), the middle-range hybrid HISS and plain r²SCAN. Each has its own band edges and its own curves, along the line between the two charges' minima. A small v is a vacancy. HSE06's levels passed their lab check, missing 55 measured ones, mostly in Si, Ge and GaN, by 0.13 eV on average (10% of the gap), while HISS's and r²SCAN's failed it. HSE06's differences within a host missed by 0.14 eV, nearly their own mean size, its only three in oxides were about 0.4 eV too shallow, and no gate oxide or silicon nitride was checked."], "members": [{"member": "v_Se", "note": "+1 is never the stable charge. Its own record has further notes.", "HSE06": 0.93, "DD-r²SCAN": 1.2, "HISS": 1.38, "r²SCAN": 0.59}, {"member": "P_Se", "note": "Its own record has further notes. It's outside the gap in r²SCAN.", "HSE06": 0.21, "DD-r²SCAN": 0.24, "HISS": 0.43, "r²SCAN": -0.46}, {"member": "As_Se", "note": "Its own record has further notes. It's outside the gap in r²SCAN.", "HSE06": 0.2, "DD-r²SCAN": 0.24, "HISS": 0.4, "r²SCAN": -0.36}], "agreement": {"margin": 0.03, "all methods": {"on_each_member's_sign": {"agree": 1, "disagree": 2}, "on_each_pair's_order": {"agree": 2, "disagree": 0, "too_close_to_tell": 1}}, "DD-r²SCAN against HSE06": {"on_each_member's_sign": {"agree": 3, "disagree": 0}, "on_each_pair's_order": {"agree": 2, "disagree": 0, "too_close_to_tell": 1}, "mean_difference": 0.113, "mean_absolute_difference_as_percent_of_the_mean_size": 25.4, "mean_absolute_difference_in_changes_between_members_as_percent_of_their_mean_size": 32.9}, "HISS against HSE06": {"on_each_member's_sign": {"agree": 3, "disagree": 0}, "on_each_pair's_order": {"agree": 2, "disagree": 0, "too_close_to_tell": 1}, "mean_difference": 0.29, "mean_absolute_difference_as_percent_of_the_mean_size": 64.9, "mean_absolute_difference_in_changes_between_members_as_percent_of_their_mean_size": 34.2}, "r²SCAN against HSE06": {"on_each_member's_sign": {"agree": 1, "disagree": 2}, "on_each_pair's_order": {"agree": 2, "disagree": 0, "too_close_to_tell": 1}, "mean_difference": -0.523, "mean_absolute_difference_as_percent_of_the_mean_size": 117.2, "mean_absolute_difference_in_changes_between_members_as_percent_of_their_mean_size": 45.2}}}, {"quantity": "the mean of the two charges' relaxation energies, in eV", "methods_and_checks": ["DFT, in supercells of 120 to 224 sites, with the screened hybrid HSE06, r²SCAN with 1/ε∞ of exact exchange (DD-r²SCAN), the middle-range hybrid HISS and plain r²SCAN. Each has its own band edges and its own curves, along the line between the two charges' minima. A small v is a vacancy. These missed their lab check: 20 in HSE06, mostly in GaN, were too large by 0.17 eV on average (53% of their mean), as an offset and not a factor, though changes within a host were good to 28%."], "members": [{"member": "v_Se", "note": "+1 is never the stable charge. Its own record has further notes. HSE06's, DD-r²SCAN's and r²SCAN's rest on an extended curve.", "HSE06": 1.24, "HISS": 1.34, "r²SCAN": 1.22}, {"member": "P_Se", "note": "Its own record has further notes. HSE06's, DD-r²SCAN's, HISS's and r²SCAN's rest on an extended curve.", "HISS": 1.79}, {"member": "As_Se", "note": "Its own record has further notes. r²SCAN's rests on an extended curve. In HSE06 and DD-r²SCAN the relaxation energy of As_Se(+1) is from a calculated point that the curves leave out, where the carrier has partly spread.", "HSE06": 1.38, "DD-r²SCAN": 1.41, "HISS": 1.58}]}, {"quantity": "the classical barrier to capturing an electron, in eV, where the level is in the gap and the curves give one under 2.5", "methods_and_checks": ["DFT, in supercells of 120 to 224 sites, with the screened hybrid HSE06, r²SCAN with 1/ε∞ of exact exchange (DD-r²SCAN), the middle-range hybrid HISS and plain r²SCAN. Each has its own band edges and its own curves, along the line between the two charges' minima. A small v is a vacancy. These missed their lab check: half of 16 in HSE06 were 0.12 to 2.3 eV where the measured activation energy is under 0.09, so a high one doesn't show that the real capture is slow."], "members": [{"member": "v_Se", "note": "+1 is never the stable charge. Its own record has further notes. r²SCAN's rests on an extended curve.", "HSE06": 0.02, "DD-r²SCAN": 0.05, "HISS": 0.03, "r²SCAN": 0.0}, {"member": "P_Se", "note": "Its own record has further notes.", "HSE06": 0.04, "DD-r²SCAN": 0.0, "HISS": 0.02}, {"member": "As_Se", "note": "Its own record has further notes. DD-r²SCAN's rests on an extended curve.", "HSE06": 0.0, "DD-r²SCAN": 0.0, "HISS": 0.0}], "agreement": {"margin": 0.03, "all methods": {"on_each_member's_sign": {"agree": 0, "disagree": 0, "too_close_to_tell": 3}, "on_each_pair's_order": {"agree": 0, "disagree": 0, "too_close_to_tell": 3}}, "DD-r²SCAN against HSE06": {"on_each_member's_sign": {"agree": 0, "disagree": 0, "too_close_to_tell": 3}, "on_each_pair's_order": {"agree": 0, "disagree": 0, "too_close_to_tell": 3}, "mean_difference": -0.00333, "mean_absolute_difference_as_percent_of_the_mean_size": null, "mean_absolute_difference_in_changes_between_members_as_percent_of_their_mean_size": null}, "HISS against HSE06": {"on_each_member's_sign": {"agree": 0, "disagree": 0, "too_close_to_tell": 3}, "on_each_pair's_order": {"agree": 0, "disagree": 0, "too_close_to_tell": 3}, "mean_difference": -0.00333, "mean_absolute_difference_as_percent_of_the_mean_size": null, "mean_absolute_difference_in_changes_between_members_as_percent_of_their_mean_size": null}}}, {"quantity": "the classical barrier to capturing a hole, in eV, where the level is in the gap and the curves give one under 2.5", "methods_and_checks": ["DFT, in supercells of 120 to 224 sites, with the screened hybrid HSE06, r²SCAN with 1/ε∞ of exact exchange (DD-r²SCAN), the middle-range hybrid HISS and plain r²SCAN. Each has its own band edges and its own curves, along the line between the two charges' minima. A small v is a vacancy. These missed their lab check: half of 16 in HSE06 were 0.12 to 2.3 eV where the measured activation energy is under 0.09, so a high one doesn't show that the real capture is slow."], "members": [{"member": "v_Se", "note": "+1 is never the stable charge. Its own record has further notes. HSE06's, DD-r²SCAN's and r²SCAN's rest on an extended curve.", "HSE06": 0.03, "DD-r²SCAN": 0.01, "HISS": 0.0}, {"member": "P_Se", "note": "Its own record has further notes. HSE06's and DD-r²SCAN's rest on an extended curve."}, {"member": "As_Se", "note": "Its own record has further notes. HSE06's and DD-r²SCAN's rest on an extended curve.", "DD-r²SCAN": 0.09}]}]}